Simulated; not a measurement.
{"formula": "K2HfH6", "space_group": "P-62m", "property": "point defect", "of": {"defect": "Co on Hf's site"}, "method": {"name": "DD-RSH-CAM supercell at one k-point, with the atoms held where r²SCAN left them after a search in PBEsol, and corrected for its size", "program": "VASP 6.6.1, with our DFT code for the band gap and the permittivities, and pydefect 0.10.1 for the correction", "known_error": "Only four levels of V to Ni in semiconductors were checked, which were 0.5 eV from measured ones on average and up to 1.2."}, "notes": ["Charges from +3 to −3 were calculated, in a supercell of 81 atoms whose images lie 9.8 Å apart. There, at one mean-value k-point, away from Γ, VASP relaxed 31 defect structures with PBEsol, and then, with r²SCAN, the best at each charge that the defect held. A relaxation stops, often at its first step in the second functional, once it is predicted to gain under 4 meV more in the first or 8 meV in the second, and that gain is counted. One that runs out of steps may have up to 50 meV left. The size correction (after Kumagai and Oba) uses a static permittivity of 5.9 to 8.9 by axis.", "Where Co has a partly filled d or f shell, its levels are less sure, since its structures and spins come from semilocal functionals, and a hybrid too can misplace such a shell.", "The remaining notes are on the crystal's structure and ground state.", "The gap in r²SCAN is typically 20 to 30% too narrow, by our tests."], "caution": "Some of these results are doubtful; see the notes after them.", "values": {"host_band_gap_eV": 6.13, "stable_charges": [3, 2, 1, 0, -1, -2], "further_charges_may_be_stable": true, "transition_levels": [{"charges": "+3/+2", "above_valence_band_eV": 0.68, "below_conduction_band_eV": 5.45}, {"charges": "+2/+1", "above_valence_band_eV": 2.27, "below_conduction_band_eV": 3.86}, {"charges": "+1/0", "above_valence_band_eV": 2.88, "below_conduction_band_eV": 3.25}, {"charges": "0/-1", "above_valence_band_eV": 4.0, "below_conduction_band_eV": 2.13}, {"charges": "-1/-2", "above_valence_band_eV": 4.75, "below_conduction_band_eV": 1.38}]}, "structure": {"cell": {"a": 6.318, "c": 3.257}, "sites": [["K", "2c", "1/3", "2/3", 0], ["Hf", "1b", 0, 0, 0.5], ["H", "3f", 0.1972, 0, 0], ["H", "3g", 0.6916, 0, 0.5]], "relaxed_in": "r²SCAN", "starting_structure": "a guess, made by putting other elements into another crystal's structure, and relaxing or resizing it with learned potentials"}, "ground_state": {"method": "r²SCAN", "program": "our DFT code", "energy_above_hull_meV_per_atom": 0, "magnetic_order": "none"}, "notes_on_the_results": {"notes": ["VASP then ran DD-RSH-CAM on seven of the defect's structures and on the perfect cell, with the atoms held. Those are the states that were stable in r²SCAN or might become so, with any other spin that lay lowest in PBEsol but that neither of the two could hold, and the hybrid hasn't tested any other charge. The valence-band top is the perfect cell's highest level, moved by r²SCAN's step from its k-point to the true top, and the gap of 6.1 eV is DD-RSH-CAM's by our DFT code. These values leave out spin–orbit coupling, which narrows the ground state's gap by 0.10 eV. DD-RSH-CAM's share of exact exchange falls from 100% at short range to 28% at long range, which is the inverse of the crystal's electronic permittivity, and is half way between at 0.4 Å. Where a band edge is made of d levels whose shell isn't full, DD-RSH-CAM's gap can be far too wide: by 1 to 3 eV in the monoxides from MnO to NiO (Liu et al., 2020, J. Phys.: Condens. Matter 32, 015502). In our tests it is 0.7 eV too wide in TiO₂, whose shell is empty, and in LiCoO₂, whose cobalt has no moment, it is 6.5 eV where HSE06 gives 4.2.", "As the Fermi level rises through the gap, the defect's charge goes from +3 to +2, then +1, then 0, then −1, then −2. (+3/+2) lies 0.68 eV above the valence-band top and 5.45 eV below the conduction-band bottom. (+2/+1) lies 2.27 eV above the valence-band top and 3.86 eV below the conduction-band bottom. (+1/0) lies 2.88 eV above the valence-band top and 3.25 eV below the conduction-band bottom. (0/−1) lies 4.00 eV above the valence-band top and 2.13 eV below the conduction-band bottom. (−1/−2) lies 4.75 eV above the valence-band top and 1.38 eV below the conduction-band bottom.", "Counting from the valence-band top, the study from r²SCAN's energies, in HSE06's gap of 4.9 eV, has (+3/+2) at 0.55 eV; (+2/+1) at 0.88 eV; (+1/0) at 2.86 eV; (0/−1) at 2.98 eV; (−1/−2) at 4.72 eV. That puts (+3/+2) 4.34 eV, (+2/+1) 4.01 eV, (+1/0) 2.03 eV, (0/−1) 1.90 eV and (−1/−2) 0.16 eV below HSE06's conduction-band bottom.", "At a charge of −1, it has 6 H at 1.51 to 1.61 Å, where Hf had 9 H at 1.95 to 2.05 Å (of which 3 H are now 3.43 to 3.79 Å away), and 5 H atoms have moved 1.4 to 1.7 Å off their sites. At a charge of −2, with one unpaired electron and 71% of the atoms' spin on one Co, it has 6 H at 1.56 to 1.67 Å, where Hf had 9 H at 1.95 to 2.05 Å (of which 3 H are now 3.59 to 4.35 Å away), and lies 0.3 Å off the site, and one H atom has moved 2.1 Å away from the defect's site. At a charge of 0, with one unpaired electron and 80% of the atoms' spin on one Co, it has 7 H at 1.54 to 1.70 Å, where Hf had 9 H at 1.95 to 2.05 Å (of which 2 H are now 3.79 to 3.99 Å away), and lies 0.4 Å off the site, and 3 H atoms have moved 1.5 to 1.6 Å off their sites. At a charge of +1, it has 7 H at 1.49 to 1.56 Å, where Hf had 9 H at 1.95 to 2.05 Å (of which 2 H are now 3.79 to 3.94 Å away), and lies 0.4 Å off the site, and 2 H atoms have moved 1.4 to 1.6 Å away from the defect's site. At a charge of +2, with one unpaired electron and 82% of the atoms' spin on one Co, it has 8 H at 1.50 to 1.64 Å, where Hf had 9 H at 1.95 to 2.05 Å (of which 1 H is now 3.69 Å away), and lies 0.4 Å off the site, and 3 H atoms have moved 1.0 to 1.2 Å off their sites.", "At a charge of +2, DD-RSH-CAM leaves a force of 1.8 eV/Å, net of any in the perfect cell, on an atom, so that state might gain up to some tenths of an eV by relaxing.", "No charge more positive than +3 was calculated, though it may reach one, so a level may be missing. Only the nearest neighbours are listed, so longer bonds may be left out.", "In the study in r²SCAN, the last hole at a charge of +3 and +2 is bound hardly more deeply, if at all, than one that traps itself in the perfect crystal, which gains 0.85 eV with its self-interaction avoided. So it may belong or pass to the host, and those charges may not be stable. In the study in r²SCAN, the last electron at a charge of −2 is bound hardly more deeply, if at all, than one that traps itself in the perfect crystal, which gains perhaps 0.20 eV with its self-interaction avoided. So it may belong or pass to the host, and that charge may not be stable."]}, "run_times": {"this_property": ["Our DFT code, r²SCAN DFPT permittivity and Born charges with their ground state (9 atoms, 112 k-points, further k-points of its own for the field's response): 22 s on 4 vCPUs (Intel Xeon).", "Our DFT code, RPA@r²SCAN dielectric matrix at one q-point with its ground state (9 atoms, 12 k-points, 1,010 empty bands, 150 eV screening cutoff): 19 s on 16 vCPUs (Intel Xeon).", "Our DFT code, DD-RSH-CAM single point (9 atoms, 54 k-points): 23 s on 16 vCPUs (Intel Xeon).", "Our DFT code, DD-RSH-CAM's screened stand-in single point with band energies (9 atoms, 54 k-points, bands at 4 k-points): 19 s on 16 vCPUs (Intel Xeon).", "Our DFT code, r²SCAN single point (9 atoms, 112 k-points): 7 s on 4 vCPUs (Intel Xeon).", "Our DFT code, HSE06 single point with band energies (9 atoms, 54 k-points, bands at 4 k-points): 17 s on 16 vCPUs (Intel Xeon).", "Our DFT code, r²SCAN single point with band energies (9 atoms, 225 k-points, bands at 4 k-points): 13 s on 4 vCPUs (Intel Xeon).", "Our DFT code, r²SCAN DFPT Γ-point phonons, permittivity and Born charges with their ground state (9 atoms, 112 k-points, further k-points of its own for the field's response): 12 s on 16 vCPUs (Intel Xeon).", "pydefect, finite-size charge corrections, 41 runs: 2 to 3 s each on 4 vCPUs, summing to 96 s.", "Its runs, timed or not, include those on the perfect crystal, and the semilocal search for the defect's structures."]}}